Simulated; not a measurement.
{"formula": "BaO", "space_group": "Fm-3m", "property": "point defect", "of": {"defect": "interstitial H"}, "method": {"name": "HSE06 supercell at one k-point, with the atoms held where r²SCAN left them after a search in PBEsol, and corrected for its size", "program": "VASP 6.6.1, with our DFT code for the band gap and the permittivities, and pydefect 0.10.1 for the correction", "known_error": "Hydrogen's levels were 0.09 eV from measured ones on average in eight semiconductors, though in wide gaps it came out deep where a shallow state is also seen."}, "notes": ["Charges from +1 to −1 were calculated, in a supercell of 54 atoms whose images lie 11.8 Å apart. There, at one mean-value k-point, away from Γ, VASP relaxed nine defect structures with PBEsol, and then, with r²SCAN, the best at each charge that the defect held. A relaxation stops, often at its first step in the second functional, once it is predicted to gain under 4 meV more in the first or 8 meV in the second, and that gain is counted. One that runs out of steps may have up to 50 meV left. The size correction (after Kumagai and Oba) uses a static permittivity of 59.", "Only the nearest neighbours are listed, so longer bonds may be left out.", "The remaining notes are on the crystal's structure and ground state.", "The gap in r²SCAN is typically 20 to 30% too narrow, by our tests."], "caution": "Some of these results are doubtful; see the notes after them.", "structure": {"cell": {"a": 5.544}, "sites": [["Ba", "4a", 0, 0, 0], ["O", "4b", 0.5, 0.5, 0.5]], "relaxed_in": "r²SCAN", "starting_structure": "a measured one from the Crystallography Open Database"}, "values": {"host_band_gap_eV": 3.32, "stable_charges": [1, -1], "transition_levels": [{"charges": "+1/-1", "above_valence_band_eV": 2.84, "below_conduction_band_eV": 0.49}]}, "ground_state": {"method": "r²SCAN", "program": "our DFT code", "energy_above_hull_meV_per_atom": 0, "magnetic_order": "none"}, "notes_on_the_results": {"notes": ["VASP then ran HSE06 on three of the defect's structures and on the perfect cell, with the atoms held. Those are the states that were stable in r²SCAN or might become so, and the hybrid hasn't tested any other charge. The valence-band top is the perfect cell's highest level, moved by r²SCAN's step from its k-point to the true top, and the gap of 3.3 eV is HSE06's by our DFT code.", "As the Fermi level rises through the gap, the defect's charge goes from +1 to −1. (+1/−1) lies 2.84 eV above the valence-band top and 0.49 eV below the conduction-band bottom. It takes more than one electron at once (negative U), and there the charge 0 lies 0.48 eV higher by a hydrogen-like estimate.", "Counting from the valence-band top, the study from r²SCAN's energies, in the same gap, has (+1/−1) at 2.75 eV.", "At a charge of +1, it has 1 O at 0.96 Å. At a charge of −1, it has 4 Ba at 2.36 Å and 4 O at 2.65 Å.", "HSE06 often makes so wide a gap too narrow, by a few tenths of an eV or, in the widest, by over 2 eV, so levels may lie further from one edge or both than is given, and one just inside the true gap may be missed."]}, "run_times": {"this_property": ["Our DFT code, r²SCAN single point (2 atoms, 6×6×6 k-mesh): 3 s on 4 vCPUs (Intel Xeon).", "Our DFT code, HSE06 single point (2 atoms, 6×6×6 k-mesh): 3 s on 16 vCPUs (AMD EPYC).", "Our DFT code, r²SCAN single point with band energies (2 atoms, 432 k-points, bands at 4 k-points): 3 s on 4 vCPUs (Intel Xeon).", "Our DFT code, r²SCAN DFPT Γ-point phonons, permittivity and Born charges with their ground state (2 atoms, 7×7×7 k-mesh, further k-points of its own for the field's response): 7 s on 4 vCPUs (Intel Xeon).", "pydefect, finite-size charge corrections, 14 runs: 1 to 3 s each on 4 vCPUs (AMD EPYC), summing to 25 s.", "Its runs, timed or not, include those on the perfect crystal, and the semilocal search for the defect's structures."]}}